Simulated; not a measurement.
{"step": "CHOH* → HCO* + H*", "face": "RuAl(110)", "about": "Part of a network of reactions for the thermal atomic layer deposition of RuAl on itself. The slab was cut from the crystal at rev-vdW-DF2's lattice (a = 2.993 Å), and is 6.3 Å thick, with its lowest 50% of atoms held and Al and Ru outermost. In rev-vdW-DF2 its surface energy is 42% above that of the lowest face that was tried, (100), at chemical potentials midway between those of the film's equilibria with its two neighbouring solids. In rev-vdW-DF2's tests of this slab with Cl, CO and an adatom, a finer k-mesh than the energies' moved an energy of adsorption by up to 0.007 eV (0.4%), a wider cell (where the site was the same) by 0.01 eV (0.6%), and more held layers by 0.05 eV (2.7%), where the percentages are of those energies' mean size. The clean slab has no moment in rev-vdW-DF2, but r²SCAN+rVV10 has a magnetic state that is 1 meV an atom lower, which isn't used.", "method": "Plane-wave PAW DFT in our DFT code. rev-vdW-DF2 made the structures and vibrations, from starts that learned potentials proposed, and r²SCAN+rVV10, optB88-vdW and RPBE are single points on those structures. optB88-vdW is close kin to rev-vdW-DF2, so their agreement shows little, and RPBE has no dispersion, so it binds large fragments too weakly. A star marks what is adsorbed. Each fragment is alone in its cell on a clean face, where a film that grows is crowded and rough. Energies are electronic, with no zero-point energy unless they say so. The slab is Al32Ru32, with its lowest 32 atoms held, in a cell of 1.01 nm² by 22.5 Å, with a dipole correction. Its k-mesh is 2×2 shifted for structures and 3×3 for energies, which are extrapolated from a Gaussian smearing of 0.2 eV. Each energy had a search for lower electronic states. rev-vdW-DF2's also tested for a magnet, and the other methods have spin only where it found one. Wavenumbers are with the slab held still, so by the reduced mass the stretch of a bond to one of its atoms is too low, by up to about half where that atom is much the lighter. Reactants and products are each at their lowest found, and apart, from runs that aren't among those timed here. Atoms count as bonded within 1.22 times the sum of their covalent radii plus 0.1 Å, and hollows of different stacking aren't told apart.", "search": "The learned potential PET-MAD began 18 scans and 40 guesses with the bonds half made, and refined the lowest, which it also tried at 24 other places. Another learned potential climbed from 32 copies of the lowest tops. DFT tried 4 of the lowest paths, and a lower one may exist. Moves between sites and conformers are taken to be faster than the step. One calculator jumped between all these structures, which is the likely cause of any warning on its trajectory's energy.", "known_errors": ["Against 15 barriers of small molecules on Ru, Rh, Ir and NiAl, derived from measurements (three are those of functionals that match molecular beams, one of them RPBE), the mean absolute error was 0.41 eV (46% of the mean size) in rev-vdW-DF2, 0.50 (55%) in r²SCAN+rVV10, 0.35 (39%) in optB88-vdW and 0.16 (18%) in RPBE. On average rev-vdW-DF2 put the 7 from the gas 0.56 eV (77%) too low, the 5 splittings on the surface 0.29 eV (31%) too low and the 3 recombinations 0.28 eV (22%) too high. In rev-vdW-DF2, 29 differences between them of over 0.2 eV (0.87 on average) were 58% off, and 86% had the right sign. So rev-vdW-DF2 missed our pass mark (0.2 eV and 25%, with differences under 50% off and 85% right in sign). RPBE met it. Trends between faces are barely tested. No measured case had a halogen, a precursor or a large ligand, or was on Mo or a silicide.", "A random 162 steps were searched again on PET-MAD alone, about three times as hard and from another seed. In rev-vdW-DF2 its top was over 0.1 eV lower (about 14% of a typical barrier) in 24, and that much higher in 11. Only 10 of the lower ones were converged saddles that lead to the products, and those were at most 0.5 eV lower.", "As a test of the program alone, VASP made r²SCAN+rVV10 single points on the same structures for 1099 steps of smaller fragments without spin. Its barriers differed from our DFT code's by a mean 0.004 eV (0.6% of their mean size), and by at most 0.03."], "outcome": "The top is a saddle that was converged on DFT's forces, with a negative curvature along its mode. DFT relaxations from its two sides gave the structures before and after it. Those could stop at 0.05 eV/Å, so either may be a shelf and no true minimum.", "top_above_the_reactants_eV": {"rev-vdW-DF2": 0.69, "r²SCAN+rVV10": 0.83, "optB88-vdW": 0.72, "RPBE": 0.56, "range": "0.27 eV, 39% of their mean size (0.14 eV without RPBE)"}, "reaction_energy_eV": {"rev-vdW-DF2": -0.9, "r²SCAN+rVV10": -1.01, "optB88-vdW": -0.88, "RPBE": -0.8, "range": "0.21 eV, 23% of their mean size (0.13 eV without RPBE)", "signs": "agree"}, "rates": {"about": "By transition-state theory, at kT/h over the highest in free energy of the top and the two sides, with no tunnelling, diffusion or count of equivalent paths. Where two fragments meet, a constant is per site, and is to be multiplied by both coverages. The adsorbate's atoms vibrate harmonically on a rigid slab, with imaginary modes and those under 50 cm⁻¹ raised to that, which understates the entropy of what is loosely bound.", "°C": [200, 300, 400], "forward": {"rev-vdW-DF2_zero_point_change_to_the_top_eV": -0.16, "rev-vdW-DF2_prefactor_over_the_top_at_300_°C_per_s": "1.5e+13", "log10_rate_constant_per_s": {"rev-vdW-DF2": [7.5, 8.6, 9.3], "r²SCAN+rVV10": [6.1, 7.3, 8.3], "optB88-vdW": [7.2, 8.3, 9.1], "RPBE": [8.9, 9.7, 10.3], "range": [2.8, 2.4, 2.0], "range_without_RPBE": [1.4, 1.3, 1.0]}}, "backward": {"rev-vdW-DF2_zero_point_change_to_the_top_eV": -0.06, "rev-vdW-DF2_prefactor_over_the_top_at_300_°C_per_s": "2.5e+13", "log10_rate_constant_per_s": {"rev-vdW-DF2": [-3.0, -0.1, 2.0], "r²SCAN+rVV10": [-5.6, -2.3, 0.1], "optB88-vdW": [-3.1, -0.1, 1.9], "RPBE": [-0.6, 1.9, 3.7], "range": [5.0, 4.2, 3.6], "range_without_RPBE": [2.6, 2.2, 1.9]}}}, "in_rev-vdW-DF2": {"apart": {"CHOH*": "C to 1 Al and 2 Ru; O to 1 Al", "HCO*": "C to 1 Al and 2 Ru; O to 1 Al and 1 Ru", "H*": "H to 2 Ru"}, "along_the_path": {"before": {"eV_against_the_top_on_the_structures_mesh": -0.26, "parting_O3–H4_Å": 1.0, "bonded": "C to 1 Ru"}, "top": {"eV_against_the_top_on_the_structures_mesh": 0.0, "parting_O3–H4_Å": 1.29, "bonded": "C to 1 Ru; H to 1 Ru"}, "after": {"eV_against_the_top_on_the_structures_mesh": -1.83, "parting_O3–H4_Å": 2.83, "bonded": "C to 1 Ru; H to 1 Ru (×2)"}}, "at_the_top": {"bonds_to_the_slab_Å": {"C1–Ru(s)": [1.96], "H4–Ru(s)": [1.97]}, "own_bonds_Å": {"C1–H2": 1.12, "C1–O3": 1.28}, "bader_charge_e": -0.36, "bader_charges_e": {"C1": 0.45, "H2": 0.07, "O3": -1.04, "H4": 0.16}, "work_function_eV": {"clean": 4.91, "with_it": 4.97}, "d_band_centre_of_the_bonded_atoms_when_clean_eV": -0.83, "largest_move_of_a_slab_atom_Å": 0.18, "wavenumbers_cm-1": "1271i 92 200 261 369 463 650 796 1114 1194 1391 2809", "structure_Å": "C1 0.00 0.00 1.91; H2 -0.67 0.48 2.66; O3 0.94 -0.67 2.46; H4 1.66 -1.17 1.52; Ru(s) -0.70 0.49 0.15; Ru(s) 2.69 -1.90 0.00"}}, "notes": ["Past the top further bonds part, to give CO* + 2 H*, so the path doesn't end at the equation's products, and any backward rate follows only from detailed balance."], "run_times": ["a search for a fragment's poses with the learned potential PET-MAD (68 atoms): 174 s on 16 vCPUs (Intel Xeon).", "a search for a step's saddles with the learned potential PET-MAD (68 atoms): 429 s on 16 vCPUs (AMD EPYC).", "rev-vdW-DF2 search for a saddle and its ends in our DFT code, with the learned potential PET-MAD choosing the steps, 2 runs (68 atoms): 451 to 2,942 s each on 16 vCPUs (Intel Xeon).", "rev-vdW-DF2 relaxation of a slab in our DFT code (64 atoms): 22 s on 16 vCPUs (AMD EPYC).", "rev-vdW-DF2 single point on a slab in our DFT code, with a search for lower electronic states, 3 runs (64 to 68 atoms): 40 to 566 s each on 16 vCPUs (Intel Xeon).", "r²SCAN+rVV10 single point on a slab in our DFT code, with a search for lower electronic states, 2 runs (64 to 68 atoms): 60 to 146 s each on 16 vCPUs (AMD EPYC, Intel Xeon).", "optB88-vdW single point on a slab in our DFT code, with a search for lower electronic states, 2 runs (64 to 68 atoms): 60 to 61 s each on 16 vCPUs (Intel Xeon).", "RPBE single point on a slab in our DFT code, with a search for lower electronic states, 2 runs (64 to 68 atoms): 22 to 72 s each on 16 vCPUs (Intel Xeon).", "searches for saddles and their ends with a learned potential, and not DFT (68 atoms): 5 s on one shared H100.", "rev-vdW-DF2 force constants of an adsorbate by finite differences in our DFT code (68 atoms): 339 s on 16 vCPUs (Intel Xeon)."]}